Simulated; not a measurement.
{"series": "Fe on B's site in different crystals, at a charge of +1, as a scatterer of heat", "what_changes": "the host, in order of its own conductivity", "about": "These values are gathered from the members' own records, and the series may have further members that aren't given here. A pair of members is compared in the methods that have both. The methods disagree on it if two put it in opposite orders, each by more than any stated margin, and it's otherwise too close to tell if one is within that margin. Signs are counted likewise. A percentage is null where the mean size is within the margin. Agreement between methods doesn't show that they're right.", "quantities": [{"quantity": "the thermal resistivity that 1e20 defects per cm³ add at 300 K, in m K/kW", "methods_and_checks": ["Each value is from VASP's force constants in that method, our T-matrix for one defect, and phono3py's Boltzmann equation, with our own sum over the three lowest branches. HSE06 and PBEsol take part of their force constants from r²SCAN, so the three aren't independent. Scattering by free carriers is left out, and for dopants that give them the measured added resistivity is typically four times r²SCAN's. For other impurities r²SCAN's is typically off by a factor of 1.6, either way. Both missed our pass mark of 1.5. Defects nearly always lower the conductivity, so the tally of signs says little here."], "members": [{"member": "cubic BN", "r²SCAN": 1.6, "HSE06": 1.51, "PBEsol": 1.55}, {"member": "BAs", "r²SCAN": 5.57, "HSE06": 5.52, "PBEsol": 5.58}], "agreement": {"all methods": {"on_each_member's_sign": {"agree": 2, "disagree": 0}, "on_each_pair's_order": {"agree": 1, "disagree": 0}}, "HSE06 against r²SCAN": {"on_each_member's_sign": {"agree": 2, "disagree": 0}, "on_each_pair's_order": {"agree": 1, "disagree": 0}, "mean_difference": -0.07, "mean_absolute_difference_as_percent_of_the_mean_size": 2.0, "mean_absolute_difference_in_changes_between_members_as_percent_of_their_mean_size": 1.0}, "PBEsol against r²SCAN": {"on_each_member's_sign": {"agree": 2, "disagree": 0}, "on_each_pair's_order": {"agree": 1, "disagree": 0}, "mean_difference": -0.02, "mean_absolute_difference_as_percent_of_the_mean_size": 0.8, "mean_absolute_difference_in_changes_between_members_as_percent_of_their_mean_size": 1.5}}}, {"quantity": "the fall in the conductivity, as a mean over directions, at 300 K with 1e20 defects per cm³, in per cent", "methods_and_checks": ["Each value is from VASP's force constants in that method, our T-matrix for one defect, and phono3py's Boltzmann equation, with our own sum over the three lowest branches. HSE06 and PBEsol take part of their force constants from r²SCAN, so the three aren't independent. Scattering by free carriers is left out, and for dopants that give them the measured added resistivity is typically four times r²SCAN's. For other impurities r²SCAN's is typically off by a factor of 1.6, either way. Both missed our pass mark of 1.5. Defects nearly always lower the conductivity, so the tally of signs says little here."], "members": [{"member": "cubic BN", "r²SCAN": 55.8, "HSE06": 57.0, "PBEsol": 56.7}, {"member": "BAs", "r²SCAN": 89.0, "HSE06": 89.9, "PBEsol": 87.4}], "agreement": {"margin": 1.0, "all methods": {"on_each_member's_sign": {"agree": 2, "disagree": 0}, "on_each_pair's_order": {"agree": 1, "disagree": 0}}, "HSE06 against r²SCAN": {"on_each_member's_sign": {"agree": 2, "disagree": 0}, "on_each_pair's_order": {"agree": 1, "disagree": 0}, "mean_difference": 1.05, "mean_absolute_difference_as_percent_of_the_mean_size": 1.5, "mean_absolute_difference_in_changes_between_members_as_percent_of_their_mean_size": 0.9}, "PBEsol against r²SCAN": {"on_each_member's_sign": {"agree": 2, "disagree": 0}, "on_each_pair's_order": {"agree": 1, "disagree": 0}, "mean_difference": -0.35, "mean_absolute_difference_as_percent_of_the_mean_size": 1.7, "mean_absolute_difference_in_changes_between_members_as_percent_of_their_mean_size": 7.5}}}, {"quantity": "the guest's mean stiffness against being moved alone, as a change in per cent from that of the atom that it replaces", "methods_and_checks": ["Each value is from VASP's force constants in that method, our T-matrix for one defect, and phono3py's Boltzmann equation, with our own sum over the three lowest branches. HSE06 and PBEsol take part of their force constants from r²SCAN, so the three aren't independent. Scattering by free carriers is left out, and for dopants that give them the measured added resistivity is typically four times r²SCAN's. For other impurities r²SCAN's is typically off by a factor of 1.6, either way. Both missed our pass mark of 1.5."], "members": [{"member": "cubic BN", "r²SCAN": 26.0, "HSE06": 25.0, "PBEsol": 18.0}, {"member": "BAs", "r²SCAN": 27.0, "HSE06": 18.0, "PBEsol": 25.0}], "agreement": {"margin": 2.0, "all methods": {"on_each_member's_sign": {"agree": 2, "disagree": 0}, "on_each_pair's_order": {"agree": 0, "disagree": 1}}, "HSE06 against r²SCAN": {"on_each_member's_sign": {"agree": 2, "disagree": 0}, "on_each_pair's_order": {"agree": 0, "disagree": 0, "too_close_to_tell": 1}, "mean_difference": -5.0, "mean_absolute_difference_as_percent_of_the_mean_size": 18.9, "mean_absolute_difference_in_changes_between_members_as_percent_of_their_mean_size": null}, "PBEsol against r²SCAN": {"on_each_member's_sign": {"agree": 2, "disagree": 0}, "on_each_pair's_order": {"agree": 0, "disagree": 0, "too_close_to_tell": 1}, "mean_difference": -5.0, "mean_absolute_difference_as_percent_of_the_mean_size": 18.9, "mean_absolute_difference_in_changes_between_members_as_percent_of_their_mean_size": null}}}]}